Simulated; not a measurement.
{"formula": "Pb2BiIrO8", "space_group": "Cmmm", "property": "band gap", "method": {"name": "HSE06, without phonons or spin–orbit coupling", "program": "dft", "known_error": "In our tests HSE06 left no gap in two magnets that are measured to have one of about 1 eV or more."}, "notes": ["The calculation keeps the crystal's symmetry, so it could miss a gap that needs orbitals or charges to order, or atoms to pair.", "Spin–orbit coupling, which is left out, can open a gap in a partly filled 4d or 5d shell.", "An atomic sphere holds only a third to three quarters of a 4d or 5d ion's spin.", "The remaining notes are on the crystal's structure and ground state.", "Without a U, r²SCAN can turn an insulating oxide or halide with moments into a metal.", "The magnetic orders were compared without spin–orbit coupling, which is strong on Ir, and can change which is lowest.", "r²SCAN can give a metal moments that are too large, or that the real one lacks, and can choose the wrong order."], "caution": "The crystal's structure or ground state is in some doubt; see the notes after the results.", "values": {"band_gap_eV": 0.0, "sizes_of_the_largest_moments_within_atomic_spheres_μB": {"Ir": 0.53}}, "structure": {"cell": {"a": 6.976, "b": 7.002, "c": 6.768}, "sites": [["Pb", "4k", 0, 0, 0.2586], ["Bi", "2b", 0.5, 0, 0], ["Ir", "2c", 0.5, 0, 0.5], ["O", "4g", 0.1873, 0, 0], ["O", "4h", 0.2203, 0, 0.5], ["O", "8n", 0, 0.3164, 0.2772]], "relaxed_in": "r²SCAN", "starting_structure": "a calculated one from the Alexandria database"}, "ground_state": {"method": "r²SCAN", "program": "dft", "energy_above_hull_meV_per_atom": 73, "band_gap_eV": 0.0, "band_gap_with_spin_orbit_eV": 0.0, "magnetic_order": "antiferromagnetic", "kind_of_order_is_decided_in_this_method": false}, "notes_on_the_results": {"notes": ["The remaining notes are on the crystal's structure and ground state.", "The crystal's relaxation began in space group P2/m with 12 atoms in the primitive cell, and ended within 0.03 Å of the higher symmetry of space group Cmmm.", "The magnetic order is undecided, since the lowest states are too close to rank with confidence."]}, "run_times": {"this_property": ["HSE06 single point with band energies, 2 runs (24 atoms, 50 k-points, bands at 14 k-points, spin-polarised): 86 s to 2.7 min each on 32 vCPUs (Intel Xeon).", "PBEsol+U single point, 5 runs (24 atoms, 10 k-points, spin-polarised): 15 to 20 s each on 4 vCPUs (Intel Xeon), summing to 85 s.", "PBEsol+U search for the lowest filling of the orbitals (24 atoms, 10 k-points, spin-polarised, light settings): 4.0 min on 4 vCPUs (Intel Xeon).", "Together these used 2.6 vCPU-hours."]}}